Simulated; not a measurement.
{"formula": "BiNb6S8", "space_group": "P-3", "property": "orbital make-up of the electronic states", "method": {"name": "r²SCAN, with Löwdin's projections of the states", "program": "our DFT code", "known_error": "In our tests on 61 crystals, our DFT code and VASP agreed within 0.05 eV on a centre and 1 point on a share nine times in ten, but another choice of orbitals often changes a share by 10 to 60% of itself, and typically moves a centre by 0.1 eV, or by 0.3 for an early metal's d and 0.7 for a metal's p."}, "notes": ["Our DFT code projects the states on free atoms' orbitals, made orthogonal by Löwdin's method, and our own script averages over energy, so counts and shares are approximate.", "A shell's centre is the mean energy of the middle 80% of its filled states, over all its element's atoms, and its marks are the means around their 10% and 90% points. Its count includes its share of the bonds, so a formally empty shell has one too.", "Energies are from the Fermi level, and states are counted down to −17 eV. A shell may have gaps between its marks, so its centre is a mean and needn't be a level. Weight in a distant band can pull a mark far out, and the centre too.", "Densities of states are of both spins, and are converged to about 5%, except beside narrow peaks and in dips. Those at the Fermi level are averaged over about 0.1 eV, so beside a steep edge they take in its tail.", "The rest of the states lies in shells that aren't named, such as most elements' outer s, or in no orbital, as between the atoms. Most metals' empty p shells aren't projected on, so their neighbours' counts and shares take in part of that weight.", "These states are calculated without spin–orbit coupling, which would split Bi 6p."], "caution": "The crystal's structure or ground state is in some doubt; see the notes after the results.", "values": {"filled_shells": {"Bi 6s": {"electrons_per_atom": 1.9, "centre_eV": -11.12, "lower_mark_eV": -12.3, "upper_mark_eV": -7.8}, "Bi 6p": {"electrons_per_atom": 2.7, "centre_eV": -2.55, "lower_mark_eV": -7.9, "upper_mark_eV": -0.2}, "Nb 4d": {"electrons_per_atom": 4.2, "centre_eV": -3.13, "lower_mark_eV": null, "upper_mark_eV": -0.6}, "S 3p": {"electrons_per_atom": 4.5, "centre_eV": -4.72, "lower_mark_eV": -6.6, "upper_mark_eV": -2.8}}, "states_at_the_fermi_level_per_eV_per_atom": 0.33, "mean_states_per_eV_per_atom_in_ranges_from_the_fermi_level": {"−1.5 to 0 eV": 0.49, "−0.3 to 0 eV": 0.35, "0 to 0.3 eV": 0.31, "0 to 1.5 eV": 0.45}, "shares_at_the_fermi_level_percent": {"Nb 4d": 49, "Bi 6p": 31, "S 3p": 12, "the rest": 7}, "states_at_the_fermi_level_per_eV_per_atom_of_its_element": {"Bi 6s": 0.007, "Bi 6p": 1.52, "Nb 4d": 0.4, "S 3p": 0.073}}, "structure": {"cell": {"a": 9.692, "c": 3.362}, "sites": [["Bi", "1a", 0, 0, 0], ["Nb", "6g", 0.1109, 0.4864, 0.2493], ["S", "2d", "1/3", "2/3", 0.7495], ["S", "6g", 0.056, 0.7132, 0.2499]], "relaxed_in": "r²SCAN", "starting_structure": "a calculated one from the Materials Project"}, "ground_state": {"method": "r²SCAN", "program": "our DFT code", "energy_above_hull_meV_per_atom": 84, "magnetic_order": "antiferromagnetic", "kind_of_order_is_decided_in_this_method": false}, "notes_on_the_results": {"notes": ["Part of Nb 4d lies far down, among the s bands, which pull its lower mark down to −8.9 eV, so that isn't given as a value.", "Within 1.5 eV of the Fermi level the density of states, per eV and atom and averaged over about 0.1 eV, is highest (0.83) at +1.20 eV. Within 1.5 eV of the Fermi level it is lowest (0.30) at +0.30 eV.", "The remaining notes are on the crystal's structure and ground state.", "The magnetic order is undecided, since the lowest states are too close to rank with confidence. Only some starts reach its moments, and DFT often gives such a metal moments that the real one lacks, so this one's may not be real.", "Spin–orbit coupling takes the ground state's density of states at the Fermi level from 0.33 to 0.20 per eV per atom.", "The moments vanish in a run with spin–orbit coupling, so the magnetic order that is given may exist only without it."]}, "run_times": {"this_property": ["Our DFT code, r²SCAN single point with density of states, 4 runs (30 atoms, 640-point k-mesh for the density of states, spin-polarised): from 3.0 min (150 k-points) to 4.3 min (392 k-points) on 16 vCPUs (AMD EPYC), summing to 14 min."]}}